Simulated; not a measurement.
{"formula": "Ag2Bi2SeS3", "space_group": "Imm2", "property": "piezoelectric response", "method": {"name": "r²SCAN, from the Berry phases and stresses of strained cells, the Born charges and the vibrations at Γ, at 0 K", "program": "dft", "known_error": "In our tests of r²SCAN on three crystals like wurtzite, d₃₃ was 2 to 20% from the measured one, and a soft crystal's coefficients, or those whose electrons' and atoms' parts largely cancel, can be much further off."}, "notes": ["The values leave out spin–orbit coupling.", "The remaining notes are on the crystal's structure and ground state.", "r²SCAN puts Cu's and Ag's filled d levels too high, so such a compound's gap is typically 0.6 to 1.1 eV too narrow, and can close.", "With spin–orbit coupling a gap in r²SCAN is usually too narrow, so it needn't be nearer the real one than the gap without."], "structure": {"cell": {"a": 5.582, "b": 5.706, "c": 11.679}, "sites": [["Ag", "2a", 0, 0, 0], ["Ag", "2b", 0, 0.5, 0.2339], ["Bi", "2a", 0, 0, 0.4938], ["Bi", "2b", 0, 0.5, 0.7462], ["Se", "2a", 0, 0, 0.7532], ["S", "2a", 0, 0, 0.2587], ["S", "2b", 0, 0.5, 0.5105], ["S", "2b", 0, 0.5, 0.9956]], "relaxed_in": "r²SCAN", "starting_structure": "a calculated one from the Materials Project"}, "values": {"largest_longitudinal_e_C_per_m2": null, "largest_longitudinal_d_pC_per_N": null, "largest_shear_d_pC_per_N": null, "size_of_hydrostatic_d_pC_per_N": null, "largest_longitudinal_g_mV_m_per_N": null, "largest_thickness_coupling_k2_percent": null, "largest_shear_thickness_coupling_k2_percent": null, "largest_clamped_film_e31f_C_per_m2": null, "largest_harvesting_figure_GPa": null, "e_C_per_m2": null, "d_pC_per_N": null}, "ground_state": {"method": "r²SCAN", "program": "dft", "energy_above_hull_meV_per_atom": 49, "magnetic_order": "none"}, "notes_on_the_results": {"notes": ["No reliable coefficients were found. A vibration at Γ is imaginary, at 110i cm⁻¹, so in r²SCAN the crystal would distort, unless zero-point motion or heat holds it. The response to a strain is given only at a minimum. That vibration's kinetic energy is 85% S. Moving the atoms along the vibration at 110i cm⁻¹ would lower the space group to Cm.", "The remaining notes are on the crystal's structure and ground state.", "Spin–orbit coupling takes the ground state's density of states at the Fermi level from 0.00 to 0.03 per eV per atom."]}, "run_times": {"this_property": ["r²SCAN DFPT Γ-point phonons, permittivity and Born charges with their ground state (8 atoms, 200 k-points, 1,350-point k-mesh for the density and further k-points of its own for the field's response): 77 s on 16 vCPUs (AMD EPYC)."]}}